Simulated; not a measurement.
{"material": "ScAl₃ on SiGe(110)", "family": "metallic compounds on silicon and germanium", "design": {"semiconductor": "SiGe", "face": "(110)", "contact": "ScAl3"}, "name": "ScAl₃ on SiGe(110)", "semiconductor": "SiGe", "semiconductor_face": "(110)", "contact": "ScAl3", "contact_structure": "Cu₃Au type", "contact_space_group": "Pm-3m", "spin": "none, so any magnetic order is left out", "terminating_element": null, "segregated_element": null, "method": "Periodic cells of alternating semiconductor and contact, each with two interfaces and its own orientation of the contact, which takes the strain. The learned potential PET-MAD chose each cell's endings and arrangement. Our DFT code then relaxed all but the semiconductor's middle in r²SCAN (PAW, 480 eV). A barrier joins r²SCAN's Fermi level to the bulk's HSE06 band edges through the electrostatic potential in that middle, with spin–orbit coupling in the valence edge. It and the interface energy are means of the cell's two interfaces. The interface energy is against the bulk semiconductor and the strained contact, whose strain energy is the learned potential's, at the chemical potentials given, which are in the middle of any range that is left free, and against the pure element for any added atoms. That with no reservoir has each cell at the potentials that favour it least, of those that the two crystals allow. A relaxation has settled once its forces are under 0.12 eV/Å and the next step promises under 0.03 eV, or once they are under 0.35 eV/Å and two steps have gained under 0.03 eV.", "check_against_measurements": {"summary": "This method failed its comparison with measurements on such contacts. Against published barriers of 12 compound contacts on Si and Ge, half of them sputtered nitrides and most with one reading, it was 0.30 eV off (root mean square). The difference between two contacts was 0.36 eV off, which is worse than the 0.26 eV of predicting none, and had the right sign in only 7 of 18 pairs that differ by 0.2 eV or more. Three of the nitrides, including the worst miss, had an amorphous layer at the interface, which the calculation lacks, but it fails without them too. SiGe and interface energies are unchecked. So these values are this method's, and aren't known to be a real contact's.", "properties": {}}, "notes": ["every interface is clean and at 0 K; the search lets the outer 3 to 4 Å of each crystal mix, which for a reactive metal can take up most or all of the contact, as that may be only 11 Å thick", "the search is short and can miss the lowest arrangement, and the barriers have no image lowering or band bending", "the k-mesh is shifted to leave out the zone's centre, so states at a band's very edge aren't sampled; a negative barrier means that the Fermi level lies in the band, and its size is rough", "VASP supplied the band edges' small steps from the k-mesh to the true extrema, and the spin–orbit shift", "SiGe is an ordered crystal, which stands for the alloy with equal parts"], "caution": "Some of these results are doubtful; see the notes after them.", "electron_barrier_eV": 0.43, "hole_barrier_eV": 0.6, "hse06_band_gap_eV": 1.03, "interface_energy_J_per_m2": 0.62, "interface_energy_with_no_reservoir_J_per_m2": 1.41, "values_are": "means over the cells", "cells_without_a_result": 0, "barrier_standard_error_eV": 0.08, "barrier_standard_error_is": "from the 0.14 eV by which such a contact's cells usually scatter", "chemical_potentials_against_the_elements_eV": {"Si": 0.01, "Ge": 0.01, "Sc": -1.0, "Al": -0.32}, "cells": [{"contact_face": "(110)", "contact_strains_percent": [-4.0, -4.0], "area_angstrom2": 43.5, "formula": "Al23Ge27Sc13Si27", "electron_barrier_eV": 0.41, "hole_barrier_eV": 0.62, "interface_energy_J_per_m2": 0.43, "rough_electron_barriers_at_the_semiconductors_upper_and_lower_faces_from_the_field_in_its_middle_eV": [0.59, 0.23], "k_mesh": [4, 4, 1], "largest_force_eV_per_angstrom": 0.089, "relaxation_settled": true, "thickest_mixed_layer_angstrom": 2.0, "contact_atoms": 36, "contact_atoms_over_3.6_angstrom_from_the_semiconductors": 17, "structure_from_the_learned_potential": {"lattice_angstrom": [[3.921, 5.545, 0.0], [-3.921, 5.545, 0.0], [2.222, -1.758, 40.003]], "species": ["Sc", "Sc", "Al", "Al", "Al", "Al", "Al", "Al", "Si", "Al", "Sc", "Sc", "Ge", "Sc", "Si", "Ge", "Si", "Ge", "Ge", "Si", "Ge", "Si", "Si", "Ge", "Si", "Ge", "Si", "Si", "Ge", "Ge", "Si", "Si", "Ge", "Ge", "Si", "Si", "Ge", "Ge", "Si", "Si", "Ge", "Ge", "Si", "Si", "Ge", "Ge", "Si", "Si", "Ge", "Ge", "Si", "Si", "Ge", "Ge", "Ge", "Ge", "Si", "Si", "Si", "Si", "Ge", "Ge", "Sc", "Sc", "Ge", "Ge", "Si", "Si", "Sc", "Sc", "Al", "Al", "Al", "Al", "Sc", "Sc", "Al", "Al", "Al", "Al", "Al", "Al", "Sc", "Sc", "Al", "Al", "Al", "Al", "Al", "Al"], "cartesian_positions_angstrom": [[3.656, 5.436, -17.54], [-0.28, 5.416, -17.476], [-0.272, 2.648, -17.402], [-0.268, 8.204, -17.391], [-2.19, 6.83, -15.948], [-2.209, 3.997, -15.898], [1.672, 4.022, -15.868], [1.638, 6.78, -15.866], [3.677, 5.372, -14.9], [-0.381, 5.396, -14.418], [-0.283, 2.556, -14.305], [-0.242, 8.25, -14.123], [-2.451, 6.261, -13.143], [2.021, 5.541, -12.91], [1.964, 8.177, -11.945], [-0.087, 4.163, -11.866], [-1.994, 8.309, -11.847], [0.272, 9.861, -11.776], [1.965, 6.906, -9.866], [-0.03, 5.533, -9.875], [-1.943, 6.994, -9.804], [0.043, 11.1, -9.755], [1.962, 8.298, -7.883], [-0.006, 4.159, -7.88], [-1.951, 8.338, -7.831], [0.016, 9.702, -7.813], [-3.914, 5.553, -5.867], [-0.003, 5.54, -5.899], [-1.955, 6.935, -5.881], [1.962, 6.929, -5.898], [-1.96, 8.317, -3.921], [-1.96, 2.772, -3.921], [0.0, 9.703, -3.921], [0.0, 4.158, -3.921], [0.0, 0.0, -1.96], [0.0, 5.545, -1.96], [-1.96, 6.931, -1.96], [1.96, 6.931, -1.96], [-1.96, 8.317, 0.0], [-1.96, 2.772, 0.0], [0.0, 9.703, 0.0], [0.0, 4.158, 0.0], [-3.921, 5.545, 1.96], [0.0, 5.545, 1.96], [-1.96, 6.931, 1.96], [1.96, 6.931, 1.96], [1.96, 2.772, 3.921], [-1.96, 2.772, 3.921], [0.0, 9.703, 3.921], [0.0, 4.158, 3.921], [-3.924, 5.543, 5.895], [-0.004, 5.543, 5.895], [-1.963, 6.93, 5.878], [1.958, 6.93, 5.878], [-0.006, 9.667, 7.851], [-0.006, 4.122, 7.85], [1.953, 8.279, 7.86], [-1.967, 8.28, 7.86], [-0.005, 11.032, 9.859], [-0.005, 5.488, 9.859], [1.956, 6.962, 9.871], [-1.965, 6.962, 9.871], [-0.01, 2.228, 11.747], [-0.01, 7.773, 11.748], [-0.009, 10.463, 12.273], [-0.009, 4.918, 12.273], [1.948, 3.55, 13.519], [-1.971, 3.55, 13.519], [-1.972, 6.345, 13.762], [1.949, 6.345, 13.762], [-0.01, 7.824, 15.07], [-0.01, 2.279, 15.072], [-0.011, 5.046, 15.26], [-0.01, 10.59, 15.26], [1.949, 3.654, 16.57], [-1.972, 3.653, 16.572], [-1.971, 6.435, 16.639], [1.949, 6.436, 16.638], [-0.008, 5.049, 18.108], [-0.01, 10.592, 18.11], [-0.007, 2.279, 18.106], [-0.013, 7.824, 18.111], [1.952, 6.45, 19.602], [-1.973, 6.44, 19.611], [-1.969, 3.67, 19.568], [1.949, 3.67, 19.574], [-0.002, 2.274, 21.078], [-0.014, 7.824, 21.068], [-0.022, 10.604, 21.076], [0.006, 5.068, 21.076]]}, "structure_relaxed_in_r2scan": {"lattice_angstrom": [[3.921, 5.545, 0.0], [-3.921, 5.545, 0.0], [2.192, -1.773, 39.94]], "species": ["Sc", "Sc", "Al", "Al", "Al", "Al", "Al", "Al", "Si", "Al", "Sc", "Sc", "Ge", "Sc", "Si", "Ge", "Si", "Ge", "Ge", "Si", "Ge", "Si", "Si", "Ge", "Si", "Ge", "Si", "Si", "Ge", "Ge", "Si", "Si", "Ge", "Ge", "Si", "Si", "Ge", "Ge", "Si", "Si", "Ge", "Ge", "Si", "Si", "Ge", "Ge", "Si", "Si", "Ge", "Ge", "Si", "Si", "Ge", "Ge", "Ge", "Ge", "Si", "Si", "Si", "Si", "Ge", "Ge", "Sc", "Sc", "Ge", "Ge", "Si", "Si", "Sc", "Sc", "Al", "Al", "Al", "Al", "Sc", "Sc", "Al", "Al", "Al", "Al", "Al", "Al", "Sc", "Sc", "Al", "Al", "Al", "Al", "Al", "Al"], "cartesian_positions_angstrom": [[3.665, 5.443, -17.432], [-0.257, 5.437, -17.395], [-0.253, 2.666, -17.373], [-0.247, 8.21, -17.376], [-2.184, 6.853, -15.95], [-2.192, 4.026, -15.844], [1.69, 4.055, -15.865], [1.672, 6.798, -15.782], [3.671, 5.419, -14.77], [-0.321, 5.421, -14.411], [-0.214, 2.583, -14.286], [-0.254, 8.298, -14.129], [-2.385, 6.26, -13.156], [2.009, 5.497, -12.724], [1.946, 8.158, -11.938], [-0.148, 4.158, -11.847], [-2.044, 8.292, -11.849], [0.307, 9.857, -11.802], [1.945, 6.909, -9.85], [-0.045, 5.532, -9.86], [-1.979, 6.984, -9.825], [0.01, 11.067, -9.763], [1.952, 8.297, -7.865], [-0.012, 4.154, -7.874], [-1.968, 8.318, -7.836], [-0.008, 9.685, -7.813], [-3.918, 5.54, -5.872], [-0.01, 5.533, -5.896], [-1.964, 6.934, -5.88], [1.957, 6.923, -5.892], [-1.96, 8.317, -3.921], [-1.96, 2.772, -3.921], [0.0, 9.703, -3.921], [0.0, 4.158, -3.921], [0.0, 0.0, -1.96], [0.0, 5.545, -1.96], [-1.96, 6.931, -1.96], [1.96, 6.931, -1.96], [-1.96, 8.317, 0.0], [-1.96, 2.772, 0.0], [0.0, 9.703, 0.0], [0.0, 4.158, 0.0], [-3.921, 5.545, 1.96], [0.0, 5.545, 1.96], [-1.96, 6.931, 1.96], [1.96, 6.931, 1.96], [1.96, 2.772, 3.921], [-1.96, 2.772, 3.921], [0.0, 9.703, 3.921], [0.0, 4.158, 3.921], [-3.921, 5.534, 5.89], [-0.002, 5.535, 5.888], [-1.962, 6.923, 5.866], [1.959, 6.922, 5.866], [-0.002, 9.658, 7.844], [-0.004, 4.113, 7.84], [1.958, 8.267, 7.836], [-1.963, 8.271, 7.833], [-0.002, 11.021, 9.854], [-0.005, 5.473, 9.85], [1.955, 6.949, 9.844], [-1.963, 6.954, 9.839], [-0.002, 2.285, 11.689], [-0.009, 7.832, 11.687], [-0.01, 10.521, 12.302], [-0.01, 4.97, 12.296], [1.954, 3.559, 13.524], [-1.964, 3.566, 13.517], [-1.967, 6.378, 13.771], [1.95, 6.383, 13.766], [-0.012, 7.857, 15.081], [-0.01, 2.314, 15.078], [-0.01, 5.082, 15.261], [-0.014, 10.624, 15.259], [1.947, 3.667, 16.58], [-1.976, 3.668, 16.585], [-1.973, 6.45, 16.645], [1.948, 6.453, 16.643], [-0.012, 5.054, 18.104], [-0.016, 10.6, 18.115], [-0.01, 2.279, 18.096], [-0.016, 7.819, 18.107], [1.947, 6.447, 19.592], [-1.974, 6.437, 19.599], [-1.978, 3.668, 19.588], [1.941, 3.666, 19.583], [-0.01, 2.273, 21.076], [-0.023, 7.811, 21.068], [-0.026, 10.603, 21.061], [-0.008, 5.067, 21.082]]}}, {"contact_face": "(100)", "contact_strains_percent": [1.8, -4.0], "area_angstrom2": 65.2, "formula": "Al39Ge43Sc18Si42", "electron_barrier_eV": 0.39, "hole_barrier_eV": 0.65, "interface_energy_J_per_m2": 0.68, "k_mesh": [6, 2, 1], "largest_force_eV_per_angstrom": 0.065, "relaxation_settled": true, "thickest_mixed_layer_angstrom": 2.6, "contact_atoms": 57, "contact_atoms_over_3.6_angstrom_from_the_semiconductors": 36, "structure_from_the_learned_potential": {"lattice_angstrom": [[0.0, 5.545, 0.0], [-11.762, 0.0, 0.0], [2.841, 2.561, 42.727]], "species": ["Al", "Al", "Al", "Al", "Al", "Al", "Al", "Al", "Ge", "Al", "Al", "Al", "Sc", "Sc", "Sc", "Sc", "Sc", "Si", "Si", "Ge", "Ge", "Si", "Ge", "Ge", "Si", "Si", "Ge", "Ge", "Si", "Si", "Si", "Si", "Ge", "Ge", "Ge", "Si", "Si", "Si", "Ge", "Ge", "Ge", "Si", "Si", "Si", "Ge", "Ge", "Ge", "Si", "Si", "Si", "Ge", "Ge", "Ge", "Si", "Si", "Si", "Ge", "Ge", "Ge", "Si", "Si", "Si", "Ge", "Ge", "Ge", "Si", "Si", "Si", "Ge", "Ge", "Ge", "Si", "Si", "Si", "Ge", "Ge", "Ge", "Ge", "Ge", "Ge", "Si", "Si", "Si", "Si", "Ge", "Si", "Ge", "Ge", "Si", "Ge", "Si", "Ge", "Si", "Si", "Ge", "Sc", "Ge", "Si", "Ge", "Si", "Si", "Ge", "Sc", "Al", "Al", "Sc", "Sc", "Sc", "Al", "Al", "Al", "Al", "Al", "Al", "Al", "Al", "Al", "Al", "Sc", "Sc", "Sc", "Sc", "Al", "Al", "Al", "Al", "Al", "Al", "Al", "Al", "Al", "Al", "Al", "Al", "Sc", "Sc", "Sc", "Sc", "Al", "Al", "Al", "Al"], "cartesian_positions_angstrom": [[-6.346, 2.546, -16.395], [-9.328, 2.544, -16.395], [-9.337, 5.307, -16.398], [-6.338, 5.309, -16.401], [-3.442, 5.364, -16.293], [-0.471, 5.362, -16.293], [-3.42, 2.566, -16.263], [-0.496, 2.564, -16.258], [-7.836, 1.127, -14.696], [-10.742, 3.914, -14.437], [-4.926, 3.918, -14.436], [-1.956, 1.31, -14.241], [-7.835, 3.92, -14.279], [-1.957, 4.075, -14.185], [-4.985, 1.133, -14.158], [-10.688, 1.128, -14.153], [-7.834, 1.198, -12.045], [-9.949, 2.798, -11.961], [-5.717, 2.794, -11.957], [-3.866, 4.367, -11.962], [-0.028, 4.377, -11.961], [-1.943, 2.714, -11.937], [-7.828, 4.062, -11.599], [-1.953, 1.432, -9.874], [-3.893, 5.566, -9.874], [-0.014, 5.568, -9.869], [-5.843, 1.397, -9.836], [-9.823, 1.397, -9.838], [-7.834, 5.478, -9.638], [-5.853, 2.763, -7.859], [-9.82, 2.761, -7.86], [-1.956, 2.785, -7.883], [-0.004, 4.178, -7.889], [-3.905, 4.179, -7.89], [-7.836, 4.097, -7.719], [-0.008, -0.009, -5.898], [-7.839, 0.027, -5.844], [-3.908, -0.009, -5.898], [-1.957, 1.396, -5.904], [-9.818, 1.386, -5.885], [-5.857, 1.386, -5.885], [-9.802, 2.772, -3.921], [-5.881, 2.772, -3.921], [-1.96, 2.772, -3.921], [0.0, 4.158, -3.921], [-7.841, 4.158, -3.921], [-3.921, 4.158, -3.921], [-7.841, 0.0, -1.96], [-3.921, 0.0, -1.96], [0.0, 0.0, -1.96], [-9.802, 1.386, -1.96], [-5.881, 1.386, -1.96], [-1.96, 1.386, -1.96], [-5.881, 2.772, 0.0], [-1.96, 2.772, 0.0], [-9.802, 2.772, 0.0], [-7.841, 4.158, 0.0], [-3.921, 4.158, 0.0], [0.0, 4.158, 0.0], [-3.921, 0.0, 1.96], [0.0, 0.0, 1.96], [-7.841, 0.0, 1.96], [-5.881, 1.386, 1.96], [-1.96, 1.386, 1.96], [-9.802, 1.386, 1.96], [-1.96, 2.772, 3.921], [-9.802, 2.772, 3.921], [-5.881, 2.772, 3.921], [-3.921, 4.158, 3.921], [0.0, 4.158, 3.921], [-7.841, 4.158, 3.921], [-0.01, -0.007, 5.897], [-7.848, 0.004, 5.864], [-3.913, 0.0, 5.886], [-1.957, 1.393, 5.892], [-9.814, 1.383, 5.891], [-5.876, 1.381, 5.881], [-7.851, 4.14, 7.798], [-3.91, 4.159, 7.852], [-0.009, 4.168, 7.884], [-5.867, 2.78, 7.835], [-9.829, 2.774, 7.859], [-1.96, 2.755, 7.878], [-7.847, 0.063, 9.677], [-5.877, 1.375, 9.782], [-3.933, 5.504, 9.845], [-9.823, 1.395, 9.839], [-1.97, 1.34, 9.84], [-0.017, 5.508, 9.897], [-7.729, 4.349, 11.643], [-5.979, 2.76, 11.736], [-3.942, 4.014, 11.752], [-9.696, 2.852, 11.793], [-1.984, 2.644, 11.843], [-0.044, 4.085, 11.873], [-9.479, 5.189, 13.58], [-2.277, 1.289, 13.863], [-4.048, 5.03, 13.896], [-6.634, 2.119, 13.987], [-6.616, 5.197, 14.088], [-0.509, 5.069, 14.1], [-9.347, 2.336, 14.127], [-2.156, 3.702, 15.9], [-10.911, 3.769, 15.981], [-5.033, 3.746, 16.002], [-4.965, 0.993, 16.021], [-7.905, 3.733, 16.049], [-10.874, 0.981, 16.046], [-7.961, 0.911, 16.148], [-2.028, 0.968, 16.367], [-0.581, 2.394, 18.084], [-3.556, 5.102, 18.095], [-9.423, 2.359, 18.09], [-3.545, 2.385, 18.105], [-0.565, 5.096, 18.097], [-6.457, 2.343, 18.107], [-6.449, 5.114, 18.114], [-9.428, 5.113, 18.121], [-2.05, 3.746, 20.179], [-10.887, 0.977, 20.172], [-7.948, 3.729, 20.173], [-4.996, 0.967, 20.177], [-2.056, 0.973, 20.142], [-10.874, 3.747, 20.202], [-7.943, 0.959, 20.168], [-5.002, 3.738, 20.192], [-0.576, 5.138, 22.248], [-9.419, 2.353, 22.246], [-6.479, 5.118, 22.231], [-3.517, 2.351, 22.233], [-3.519, 5.122, 22.232], [-0.575, 2.358, 22.246], [-9.419, 5.131, 22.249], [-6.48, 2.345, 22.236], [-2.035, 3.742, 24.303], [-10.878, 0.982, 24.353], [-7.959, 3.738, 24.306], [-4.998, 0.952, 24.278], [-2.032, 0.969, 24.285], [-10.877, 3.754, 24.322], [-7.96, 0.965, 24.287], [-4.995, 3.724, 24.279]]}, "structure_relaxed_in_r2scan": {"lattice_angstrom": [[0.0, 5.545, 0.0], [-11.762, 0.0, 0.0], [2.818, 2.506, 42.61]], "species": ["Al", "Al", "Al", "Al", "Al", "Al", "Al", "Al", "Ge", "Al", "Al", "Al", "Sc", "Sc", "Sc", "Sc", "Sc", "Si", "Si", "Ge", "Ge", "Si", "Ge", "Ge", "Si", "Si", "Ge", "Ge", "Si", "Si", "Si", "Si", "Ge", "Ge", "Ge", "Si", "Si", "Si", "Ge", "Ge", "Ge", "Si", "Si", "Si", "Ge", "Ge", "Ge", "Si", "Si", "Si", "Ge", "Ge", "Ge", "Si", "Si", "Si", "Ge", "Ge", "Ge", "Si", "Si", "Si", "Ge", "Ge", "Ge", "Si", "Si", "Si", "Ge", "Ge", "Ge", "Si", "Si", "Si", "Ge", "Ge", "Ge", "Ge", "Ge", "Ge", "Si", "Si", "Si", "Si", "Ge", "Si", "Ge", "Ge", "Si", "Ge", "Si", "Ge", "Si", "Si", "Ge", "Sc", "Ge", "Si", "Ge", "Si", "Si", "Ge", "Sc", "Al", "Al", "Sc", "Sc", "Sc", "Al", "Al", "Al", "Al", "Al", "Al", "Al", "Al", "Al", "Al", "Sc", "Sc", "Sc", "Sc", "Al", "Al", "Al", "Al", "Al", "Al", "Al", "Al", "Al", "Al", "Al", "Al", "Sc", "Sc", "Sc", "Sc", "Al", "Al", "Al", "Al"], "cartesian_positions_angstrom": [[-6.357, 2.527, -16.381], [-9.316, 2.53, -16.384], [-9.319, 5.292, -16.392], [-6.354, 5.29, -16.389], [-3.445, 5.355, -16.277], [-0.472, 5.355, -16.282], [-3.402, 2.537, -16.242], [-0.515, 2.54, -16.247], [-7.836, 1.113, -14.607], [-10.736, 3.898, -14.449], [-4.942, 3.892, -14.449], [-1.962, 1.289, -14.155], [-7.839, 3.907, -14.275], [-1.955, 4.074, -14.172], [-5.018, 1.099, -14.128], [-10.661, 1.108, -14.145], [-7.832, 1.18, -11.972], [-9.942, 2.825, -11.993], [-5.723, 2.819, -11.981], [-3.893, 4.422, -11.962], [-0.017, 4.419, -11.966], [-1.959, 2.79, -11.88], [-7.83, 4.05, -11.582], [-1.957, 1.455, -9.867], [-3.891, 5.573, -9.855], [-0.02, 5.578, -9.86], [-5.856, 1.395, -9.825], [-9.814, 1.397, -9.832], [-7.834, 5.468, -9.605], [-5.856, 2.756, -7.847], [-9.82, 2.757, -7.852], [-1.957, 2.796, -7.875], [-0.003, 4.182, -7.887], [-3.911, 4.18, -7.883], [-7.838, 4.084, -7.703], [-0.008, -0.009, -5.896], [-7.84, 0.027, -5.842], [-3.909, -0.008, -5.895], [-1.958, 1.397, -5.905], [-9.822, 1.385, -5.88], [-5.857, 1.384, -5.878], [-9.802, 2.772, -3.921], [-5.881, 2.772, -3.921], [-1.96, 2.772, -3.921], [0.0, 4.158, -3.921], [-7.841, 4.158, -3.921], [-3.921, 4.158, -3.921], [-7.841, 0.0, -1.96], [-3.921, 0.0, -1.96], [0.0, 0.0, -1.96], [-9.802, 1.386, -1.96], [-5.881, 1.386, -1.96], [-1.96, 1.386, -1.96], [-5.881, 2.772, 0.0], [-1.96, 2.772, 0.0], [-9.802, 2.772, 0.0], [-7.841, 4.158, 0.0], [-3.921, 4.158, 0.0], [0.0, 4.158, 0.0], [-3.921, 0.0, 1.96], [0.0, 0.0, 1.96], [-7.841, 0.0, 1.96], [-5.881, 1.386, 1.96], [-1.96, 1.386, 1.96], [-9.802, 1.386, 1.96], [-1.96, 2.772, 3.921], [-9.802, 2.772, 3.921], [-5.881, 2.772, 3.921], [-3.921, 4.158, 3.921], [0.0, 4.158, 3.921], [-7.841, 4.158, 3.921], [0.003, 0.019, 5.885], [-7.834, 0.019, 5.871], [-3.913, 0.018, 5.887], [-1.955, 1.412, 5.888], [-9.796, 1.406, 5.898], [-5.874, 1.41, 5.903], [-7.828, 4.208, 7.844], [-3.909, 4.2, 7.865], [0.013, 4.201, 7.862], [-5.861, 2.821, 7.867], [-9.795, 2.829, 7.851], [-1.949, 2.805, 7.851], [-7.812, 0.138, 9.748], [-5.837, 1.464, 9.849], [-3.914, 5.57, 9.846], [-9.795, 1.472, 9.834], [-1.944, 1.375, 9.774], [0.022, 5.58, 9.845], [-7.716, 4.379, 11.701], [-5.891, 2.87, 11.817], [-3.849, 4.182, 11.808], [-9.712, 2.89, 11.815], [-1.939, 2.755, 11.691], [-0.047, 4.222, 11.834], [-9.627, 5.096, 13.604], [-2.096, 1.736, 13.878], [-3.214, 5.068, 13.985], [-6.583, 2.125, 14.028], [-6.798, 5.144, 14.078], [-0.754, 5.135, 14.118], [-9.501, 2.232, 14.137], [-2.112, 3.622, 16.019], [-10.929, 3.68, 15.982], [-5.042, 3.61, 15.864], [-4.937, 0.827, 15.904], [-7.973, 3.648, 16.015], [-10.995, 0.888, 16.065], [-8.034, 0.83, 16.081], [-2.072, 0.84, 16.343], [-0.617, 2.284, 18.111], [-3.603, 5.009, 18.094], [-9.443, 2.275, 18.071], [-3.602, 2.27, 18.078], [-0.591, 5.013, 18.141], [-6.477, 2.251, 18.03], [-6.471, 5.019, 18.038], [-9.435, 5.036, 18.084], [-2.086, 3.66, 20.14], [-10.892, 0.898, 20.13], [-7.962, 3.654, 20.112], [-5.039, 0.868, 20.115], [-2.093, 0.895, 20.118], [-10.895, 3.673, 20.168], [-7.962, 0.881, 20.105], [-5.037, 3.648, 20.118], [-0.601, 5.072, 22.193], [-9.425, 2.28, 22.191], [-6.506, 5.042, 22.172], [-3.543, 2.271, 22.17], [-3.548, 5.048, 22.175], [-0.601, 2.285, 22.192], [-9.432, 5.062, 22.193], [-6.514, 2.27, 22.173], [-2.058, 3.669, 24.23], [-10.898, 0.917, 24.278], [-7.982, 3.671, 24.237], [-5.021, 0.879, 24.208], [-2.054, 0.899, 24.257], [-10.9, 3.692, 24.274], [-7.983, 0.899, 24.25], [-5.021, 3.655, 24.212]]}}, {"contact_face": "(110)", "contact_strains_percent": [-4.0, -4.0], "area_angstrom2": 65.2, "formula": "Al39Ge38Sc19Si35", "electron_barrier_eV": 0.5, "hole_barrier_eV": 0.53, "interface_energy_J_per_m2": 0.74, "rough_electron_barriers_at_the_semiconductors_upper_and_lower_faces_from_the_field_in_its_middle_eV": [0.4, 0.6], "depth_of_the_deepest_atom_whose_bonding_differs_from_the_bulks_angstrom": 4.0, "k_mesh": [4, 4, 1], "largest_force_eV_per_angstrom": 0.066, "relaxation_settled": true, "thickest_mixed_layer_angstrom": 2.2, "contact_atoms": 58, "contact_atoms_over_3.6_angstrom_from_the_semiconductors": 32, "structure_from_the_learned_potential": {"lattice_angstrom": [[3.921, 5.545, 0.0], [-7.841, 5.545, 0.0], [0.193, -2.189, 38.132]], "species": ["Al", "Al", "Al", "Sc", "Sc", "Sc", "Al", "Al", "Al", "Al", "Al", "Al", "Sc", "Al", "Sc", "Al", "Al", "Sc", "Si", "Si", "Ge", "Ge", "Sc", "Ge", "Si", "Ge", "Ge", "Si", "Sc", "Si", "Ge", "Ge", "Si", "Si", "Ge", "Si", "Si", "Si", "Ge", "Ge", "Ge", "Si", "Si", "Si", "Ge", "Ge", "Ge", "Si", "Si", "Si", "Ge", "Ge", "Ge", "Si", "Si", "Si", "Ge", "Ge", "Ge", "Si", "Si", "Si", "Ge", "Ge", "Ge", "Si", "Si", "Si", "Ge", "Ge", "Ge", "Si", "Si", "Si", "Ge", "Ge", "Ge", "Ge", "Ge", "Si", "Si", "Ge", "Si", "Ge", "Si", "Si", "Ge", "Si", "Sc", "Sc", "Ge", "Ge", "Ge", "Ge", "Si", "Sc", "Sc", "Al", "Al", "Al", "Sc", "Al", "Al", "Al", "Al", "Al", "Al", "Sc", "Sc", "Sc", "Al", "Al", "Al", "Al", "Al", "Al", "Al", "Al", "Al", "Al", "Al", "Al", "Sc", "Sc", "Sc", "Al", "Al", "Al", "Al", "Al", "Al"], "cartesian_positions_angstrom": [[-6.411, 5.183, -16.02], [0.118, 3.362, -16.025], [-1.176, 7.057, -15.978], [-3.784, 6.13, -16.004], [-2.488, 2.456, -15.992], [2.728, 4.245, -16.016], [-5.739, 7.448, -14.583], [-4.468, 3.846, -14.547], [-0.52, 1.004, -14.618], [-3.106, 8.455, -14.526], [0.739, 5.686, -14.558], [-1.819, 4.781, -14.458], [0.166, 3.22, -13.142], [-3.747, 6.068, -12.951], [-6.423, 5.222, -12.905], [2.703, 4.306, -13.103], [-2.507, 2.526, -13.006], [-1.212, 7.181, -12.872], [-5.563, 7.628, -11.824], [0.777, 5.536, -11.971], [-4.133, 3.864, -11.475], [-3.338, 8.564, -11.476], [-1.421, 4.321, -10.604], [-0.911, 1.092, -11.458], [-3.682, 10.673, -9.986], [-2.134, 6.974, -9.928], [-5.865, 6.727, -9.647], [-3.918, 5.382, -9.583], [0.609, 6.97, -9.784], [-1.846, 2.796, -7.958], [0.048, 4.393, -8.079], [-3.954, 9.623, -7.837], [-1.967, 8.239, -7.848], [1.867, 2.79, -7.849], [-3.883, 4.049, -7.644], [-3.95, 5.572, -5.821], [-7.853, 5.53, -5.904], [0.036, 5.536, -5.942], [-1.95, 6.887, -5.864], [-5.918, 6.946, -5.885], [1.994, 6.973, -5.93], [-1.96, 8.317, -3.921], [-5.881, 8.317, -3.921], [-1.96, 2.772, -3.921], [-3.921, 4.158, -3.921], [-3.921, 9.703, -3.921], [0.0, 4.158, -3.921], [-3.921, 5.545, -1.96], [0.0, 0.0, -1.96], [0.0, 5.545, -1.96], [-1.96, 6.931, -1.96], [-5.881, 6.931, -1.96], [1.96, 6.931, -1.96], [-1.96, 8.317, 0.0], [-5.881, 8.317, 0.0], [-1.96, 2.772, 0.0], [-3.921, 4.158, 0.0], [-3.921, 9.703, 0.0], [0.0, 4.158, 0.0], [-3.921, 5.545, 1.96], [-7.841, 5.545, 1.96], [0.0, 5.545, 1.96], [-1.96, 6.931, 1.96], [-5.881, 6.931, 1.96], [1.96, 6.931, 1.96], [-1.96, 8.317, 3.921], [1.96, 2.772, 3.921], [-1.96, 2.772, 3.921], [-3.921, 4.158, 3.921], [-3.921, 9.703, 3.921], [0.0, 4.158, 3.921], [-3.897, 5.541, 5.895], [-7.834, 5.567, 5.857], [-0.045, 5.542, 5.908], [-1.963, 6.971, 5.948], [-5.856, 6.908, 5.839], [1.931, 6.908, 5.859], [-3.86, 9.693, 7.77], [-3.955, 4.152, 7.86], [-2.006, 2.75, 7.8], [1.936, 2.83, 7.71], [-0.056, 4.147, 7.88], [-1.895, 8.174, 8.08], [-6.122, 7.085, 9.695], [-4.165, 5.557, 9.851], [-4.004, 11.07, 9.815], [-2.096, 1.232, 9.647], [0.048, 5.079, 10.118], [-3.701, 8.243, 10.153], [-0.557, 7.563, 10.933], [1.269, 3.411, 11.514], [-5.612, 4.609, 11.468], [-1.849, 2.494, 11.824], [-2.891, 6.248, 11.86], [-4.377, 10.014, 11.988], [-0.948, 4.79, 13.004], [0.351, 1.206, 13.127], [-3.624, 3.898, 13.145], [1.589, 5.878, 13.148], [-4.87, 7.548, 13.182], [-2.365, 8.558, 13.36], [-0.347, 7.121, 14.644], [0.945, 3.5, 14.709], [-2.93, 6.183, 14.739], [-1.614, 2.557, 14.726], [-4.274, 9.998, 14.733], [-5.592, 5.332, 14.765], [-3.617, 3.9, 16.163], [-4.895, 7.655, 16.154], [1.624, 5.8, 16.184], [-0.988, 4.855, 16.163], [0.328, 1.193, 16.183], [-2.293, 8.546, 16.221], [-5.564, 5.331, 17.652], [0.972, 3.478, 17.658], [-0.336, 7.154, 17.658], [-2.951, 6.228, 17.659], [-4.256, 9.954, 17.666], [-1.634, 2.56, 17.659], [-4.907, 7.63, 19.143], [1.626, 5.79, 19.158], [-3.601, 3.936, 19.149], [0.315, 1.171, 19.162], [-0.987, 4.861, 19.161], [-2.293, 8.549, 19.138], [-4.256, 9.932, 20.637], [-1.639, 2.561, 20.655], [-2.943, 6.244, 20.637], [-5.566, 5.307, 20.633], [0.976, 3.485, 20.632], [-0.341, 7.17, 20.656]]}, "structure_relaxed_in_r2scan": {"lattice_angstrom": [[3.921, 5.545, 0.0], [-7.841, 5.545, 0.0], [0.18, -2.174, 38.111]], "species": ["Al", "Al", "Al", "Sc", "Sc", "Sc", "Al", "Al", "Al", "Al", "Al", "Al", "Sc", "Al", "Sc", "Al", "Al", "Sc", "Si", "Si", "Ge", "Ge", "Sc", "Ge", "Si", "Ge", "Ge", "Si", "Sc", "Si", "Ge", "Ge", "Si", "Si", "Ge", "Si", "Si", "Si", "Ge", "Ge", "Ge", "Si", "Si", "Si", "Ge", "Ge", "Ge", "Si", "Si", "Si", "Ge", "Ge", "Ge", "Si", "Si", "Si", "Ge", "Ge", "Ge", "Si", "Si", "Si", "Ge", "Ge", "Ge", "Si", "Si", "Si", "Ge", "Ge", "Ge", "Si", "Si", "Si", "Ge", "Ge", "Ge", "Ge", "Ge", "Si", "Si", "Ge", "Si", "Ge", "Si", "Si", "Ge", "Si", "Sc", "Sc", "Ge", "Ge", "Ge", "Ge", "Si", "Sc", "Sc", "Al", "Al", "Al", "Sc", "Al", "Al", "Al", "Al", "Al", "Al", "Sc", "Sc", "Sc", "Al", "Al", "Al", "Al", "Al", "Al", "Al", "Al", "Al", "Al", "Al", "Al", "Sc", "Sc", "Sc", "Al", "Al", "Al", "Al", "Al", "Al"], "cartesian_positions_angstrom": [[-6.403, 5.162, -16.024], [0.114, 3.34, -16.003], [-1.181, 7.04, -15.965], [-3.786, 6.103, -15.98], [-2.48, 2.428, -15.975], [2.731, 4.249, -15.995], [-5.753, 7.443, -14.571], [-4.474, 3.807, -14.542], [-0.523, 0.994, -14.593], [-3.107, 8.431, -14.531], [0.735, 5.675, -14.529], [-1.817, 4.754, -14.436], [0.158, 3.207, -13.106], [-3.776, 6.07, -12.976], [-6.415, 5.181, -12.939], [2.684, 4.296, -13.098], [-2.526, 2.509, -12.996], [-1.226, 7.17, -12.822], [-5.585, 7.606, -11.806], [0.797, 5.533, -11.938], [-4.164, 3.884, -11.464], [-3.354, 8.557, -11.47], [-1.438, 4.305, -10.594], [-0.921, 1.133, -11.409], [-3.634, 10.691, -10.004], [-2.151, 6.97, -9.918], [-5.847, 6.754, -9.609], [-3.932, 5.377, -9.57], [0.573, 6.991, -9.777], [-1.842, 2.814, -7.942], [0.047, 4.393, -8.063], [-3.95, 9.661, -7.85], [-1.976, 8.253, -7.841], [1.885, 2.808, -7.825], [-3.876, 4.052, -7.643], [-3.95, 5.569, -5.822], [-7.844, 5.538, -5.898], [0.029, 5.539, -5.931], [-1.954, 6.893, -5.867], [-5.911, 6.953, -5.876], [1.993, 6.963, -5.925], [-1.96, 8.317, -3.921], [-5.881, 8.317, -3.921], [-1.96, 2.772, -3.921], [-3.921, 4.158, -3.921], [-3.921, 9.703, -3.921], [0.0, 4.158, -3.921], [-3.921, 5.545, -1.96], [0.0, 0.0, -1.96], [0.0, 5.545, -1.96], [-1.96, 6.931, -1.96], [-5.881, 6.931, -1.96], [1.96, 6.931, -1.96], [-1.96, 8.317, 0.0], [-5.881, 8.317, 0.0], [-1.96, 2.772, 0.0], [-3.921, 4.158, 0.0], [-3.921, 9.703, 0.0], [0.0, 4.158, 0.0], [-3.921, 5.545, 1.96], [-7.841, 5.545, 1.96], [0.0, 5.545, 1.96], [-1.96, 6.931, 1.96], [-5.881, 6.931, 1.96], [1.96, 6.931, 1.96], [-1.96, 8.317, 3.921], [1.96, 2.772, 3.921], [-1.96, 2.772, 3.921], [-3.921, 4.158, 3.921], [-3.921, 9.703, 3.921], [0.0, 4.158, 3.921], [-3.896, 5.556, 5.885], [-7.838, 5.574, 5.846], [-0.046, 5.547, 5.906], [-1.962, 6.984, 5.943], [-5.86, 6.915, 5.831], [1.926, 6.918, 5.864], [-3.864, 9.698, 7.754], [-3.954, 4.176, 7.853], [-2.005, 2.773, 7.797], [1.934, 2.839, 7.686], [-0.046, 4.169, 7.89], [-1.898, 8.197, 8.06], [-6.131, 7.083, 9.662], [-4.18, 5.568, 9.851], [-4.011, 11.085, 9.788], [-2.082, 1.256, 9.634], [0.13, 5.068, 10.138], [-3.734, 8.264, 10.132], [-0.58, 7.565, 10.862], [1.305, 3.402, 11.533], [-5.636, 4.568, 11.425], [-1.842, 2.47, 11.815], [-2.899, 6.236, 11.848], [-4.335, 10.037, 11.971], [-0.927, 4.789, 12.964], [0.349, 1.217, 13.152], [-3.621, 3.868, 13.124], [1.609, 5.868, 13.163], [-4.858, 7.546, 13.211], [-2.358, 8.532, 13.32], [-0.348, 7.113, 14.646], [0.946, 3.5, 14.713], [-2.913, 6.178, 14.737], [-1.61, 2.571, 14.719], [-4.249, 9.983, 14.735], [-5.587, 5.321, 14.74], [-3.611, 3.9, 16.15], [-4.902, 7.638, 16.137], [1.627, 5.794, 16.172], [-0.987, 4.85, 16.18], [0.321, 1.184, 16.199], [-2.292, 8.533, 16.209], [-5.575, 5.312, 17.638], [0.953, 3.473, 17.655], [-0.346, 7.148, 17.647], [-2.945, 6.227, 17.651], [-4.255, 9.95, 17.66], [-1.634, 2.558, 17.665], [-4.91, 7.625, 19.142], [1.619, 5.786, 19.148], [-3.604, 3.926, 19.146], [0.313, 1.163, 19.164], [-0.993, 4.86, 19.161], [-2.3, 8.541, 19.128], [-4.253, 9.941, 20.637], [-1.645, 2.561, 20.651], [-2.947, 6.24, 20.642], [-5.572, 5.301, 20.634], [0.963, 3.484, 20.625], [-0.354, 7.164, 20.652]]}}], "notes_on_the_results": {"notes": ["in all of its cells the two crystals have mixed, so the interface isn't abrupt: the barrier there is that of the mixed layer found, and not of the contact's own crystal and face, and the interface energy includes the heat of that reaction, as far as this thin cell and short search let it go", "the search could add or remove atoms at the chemical potentials given, as if from a reservoir, and the interface energy includes what that gained; had the two crystals been their only source, with pure elements left over, the same cells would give 1.41 J/m², or less if those elements reacted in turn"]}, "run_times": ["structure search with the learned potential PET-MAD, 3 runs (90 to 142 atoms): 435 to 685 s each on 16 vCPUs (Intel Xeon).", "r²SCAN relaxation in our DFT code, 3 runs (90 to 142 atoms): 53 to 300 s each on 16 vCPUs (AMD EPYC, Intel Xeon).", "r²SCAN single point in our DFT code (90 atoms): 117 s on 16 vCPUs (AMD EPYC).", "r²SCAN single point in our DFT code, 2 runs (131 to 142 atoms): 100 to 139 s each on 16 vCPUs (AMD EPYC, Intel Xeon)."]}